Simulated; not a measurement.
{"formula": "Rb3Mn4F12", "space_group": "Im-3m", "property": "band gap", "method": {"name": "HSE06, without phonons or spin–orbit coupling", "program": "dft", "known_error": "In our tests HSE06 and r²SCAN disagreed on which magnets are half-metals, as on Co₂MnSi and Co₂FeSi, and we have no test of one spin's gap against measurement."}, "notes": ["HSE06 exaggerates a metal's splitting of the spins, and can make a half-metal of one that really has no such gap, or no moments.", "The calculation keeps the crystal's symmetry, so it could miss a gap that needs orbitals or charges to order, or atoms to pair.", "The remaining notes are on the crystal's structure and ground state.", "r²SCAN+U can choose the wrong magnetic order, or give one to a crystal that really has none."], "caution": "The crystal's structure or ground state is in some doubt; see the notes after the results.", "structure": {"cell": {"a": 8.307}, "sites": [["Rb", "6b", 0, 0.5, 0.5], ["Mn", "8c", 0.25, 0.25, 0.25], ["F", "24h", 0, 0.2552, 0.2552]], "relaxed_in": "r²SCAN+U (U = 1.7 eV on Mn)", "starting_structure": "a calculated one from the Alexandria database"}, "values": {"band_gap_eV": 0.0, "gap_of_one_spin_eV": 9.05, "sizes_of_the_largest_moments_within_atomic_spheres_μB": {"Mn": 4.11}}, "ground_state": {"method": "r²SCAN+U", "program": "dft", "energy_above_hull_meV_per_atom": 14, "band_gap_eV": 0.0, "magnetic_order": "ferromagnetic"}, "notes_on_the_results": {"notes": ["It is a half-metal in HSE06: the minority spin has a gap of 9.05 eV, with the Fermi level about 4.0 eV above the gap's lower edge.", "In r²SCAN+U it is a half-metal too.", "The remaining notes are on the crystal's structure and ground state.", "The crystal comes out as a metal with its U, which suits insulators: a U favours moments, and an order of charges or orbitals that would open a gap can be missed."]}, "run_times": {"this_property": ["HSE06 single point with band energies (19 atoms, 4×4×4 k-mesh, bands at 2 k-points, spin-polarised): 2.5 min on 16 vCPUs (Intel Xeon).", "HSE06 single point with band energies (19 atoms, 4×4×4 k-mesh, bands at 2 k-points, spin-polarised): 74 s on 32 vCPUs (Intel Xeon).", "PBEsol+U single point, 2 runs (19 atoms, 2×2×2 k-mesh, spin-polarised): 8 to 9 s each on 4 vCPUs (Intel Xeon).", "PBEsol+U search for the lowest filling of the orbitals (19 atoms, 2×2×2 k-mesh, spin-polarised, light settings): 33 s on 4 vCPUs (Intel Xeon).", "Together these used 82 vCPU-minutes."]}}